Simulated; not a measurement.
{"formula": "Cd4Te3S", "space_group": "Pmm2", "property": "Bader charges", "method": {"name": "r²SCAN+rVV10, with Bader's analysis of the density", "program": "our DFT code", "known_error": "In our tests on over 100 crystals, our DFT code's and VASP's mean charges of an element differed by 0.01 e in the median, and by about 0.3 e at most, in perchlorates, where our DFT code's match a calculation with all the electrons."}, "notes": ["Sites are numbered by element in the order of the structure's list, and are given only where an element's atoms differ by 0.05 e or more.", "A Bader charge is not an oxidation state: in a salt it's usually smaller, and in an alloy it also counts how the atoms share the space.", "Our own script averages the atoms' charges, and gives any maximum of the density on a bond between two like atoms of a non-metal or metalloid to those atoms.", "The values leave out spin–orbit coupling.", "The remaining notes are on the crystal's structure and ground state.", "Without spin–orbit coupling, a narrow gap in r²SCAN+rVV10 of a compound of Sb, Te, Hg or Tl can be too wide as well as too narrow.", "With spin–orbit coupling a gap in r²SCAN+rVV10 is usually too narrow, so it needn't be nearer the real one than the gap without."], "caution": "The crystal's structure or ground state is in some doubt; see the notes after the results.", "values": {"mean_charges_e": {"Cd": 0.69, "Te": -0.61, "S": -0.93}, "charges_of_unlike_sites_e": {"Cd1": 0.59, "Cd2": 0.79, "Cd3": 0.69}, "mean_basin_volumes_Å3": {"Cd": 23.5, "Te": 43.4, "S": 31.2}}, "structure": {"cell": {"a": 4.493, "b": 9.017, "c": 6.305}, "sites": [["Cd", "1a", 0, 0, 0], ["Cd", "1b", 0, 0.5, 0.0561], ["Cd", "2h", 0.5, 0.2697, 0.4989], ["Te", "1c", 0.5, 0, 0.2673], ["Te", "2g", 0, 0.2628, 0.7653], ["S", "1d", 0.5, 0.5, 0.2623]], "relaxed_in": "r²SCAN+rVV10", "starting_structure": "a calculated one, made by putting other elements into a structure from the Materials Project or the Crystallography Open Database and relaxing it with the learned potential PET-OMat"}, "ground_state": {"method": "r²SCAN+rVV10", "program": "our DFT code", "energy_above_hull_meV_per_atom": 21, "magnetic_order": "none"}, "notes_on_the_results": {"notes": ["The remaining notes are on the crystal's structure and ground state.", "Another structure of this formula, one from Alexandria in space group Pmn2_1, lies 7 meV per atom below the crystal."]}, "run_times": {"this_property": ["Our DFT code, r²SCAN+rVV10 single point with Bader charges (8 atoms, 140 k-points): 29 s on 4 vCPUs (AMD EPYC)."]}}